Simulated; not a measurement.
{"material": "amorphous Nb₀.₆Si₀.₄O₂.₃ on 4H-SiC", "family": "amorphous insulators on GaN and silicon carbide", "design": {"channel": "4H-SiC", "host": "Nb", "guest": "Si", "share": 0.4, "nitrogen": 0}, "what": "one cell of amorphous Nb₀.₆Si₀.₄O₂.₃", "formula": "Nb18O69Si12", "method": "Quenched from the melt with the learned potential PET-MAD, which also gave the vibrations, and relaxed with its cell in r²SCAN (our DFT code). The gap with vibrations is from one snapshot, so its difference from the gap at rest is noisy. A gap is at Γ. It passes over one filled level for every 20 anions, and up to as many empty ones that are spread over fewer than ten atoms. The number of empty levels that are passed over is 0 in r²SCAN, 0 in HSE06, and in dielectric-dependent PBE0 0 at rest and 2 in the snapshot. So those four gaps may not all end on the same level. With no empty level passed over in each, and the same filled ones, the gaps would be 3.51, 4.57, 5.86 and 5.56 eV. Our DFT code is version 0.2.0, and VASP is version 6.6.1, in our patched build r10. PET-MAD gives forces in two ways, as the gradient of its energy and by a quicker direct prediction, which needn't agree with it. This cell was quenched with the gradient, and the glasses in the method's own check against measurements with the direct forces. The optical permittivity is from r²SCAN in VASP.", "check_against_measurements": {"summary": "Barriers for holes were compared with 18 photoemission values from three groups, mostly of simple oxides on GaN. A change of insulator within one group's values was 0.63 eV off, against 1.03 eV for predicting no change, but among the metal oxides alone it was hardly better than predicting no change. Barriers for electrons failed the same check (1.6 eV off, no better than no change), and oxynitrides, the interface's own dipole and the other properties are unchecked.", "properties": {"barrier for holes": {"bar": "missed, with an error in a change of 0.63 eV, where 0.5 was allowed and predicting no change gives 1.03", "least_change_taken_as_resolved": "0.65 eV"}}, "failed": {"barrier for electrons": "an error in a change of 1.63 eV, against a bar of 0.50 and 1.60 for predicting no change"}}, "known_limit": "Against 12 measured cases on GaN and SiC, ten of this method's conduction edges were within about 0.8 eV, as often high as low. MgO's was about 3 eV too low, and that of an oxide of Al and Ti 1.5 eV too high. So a change in the barrier for electrons between insulators was no better than predicting none.", "caveats": ["By our own rule, a cell is partly crystallised if its cations' strongest Bragg peak is over half a perfect crystal's. Glassy ones have 0.15 to 0.4 of it, and some lie between.", "The hybrid's gaps of these glasses can miss those of real films by about 2 eV either way. Silica's is 9.9 eV against a measured 8.9 (Afanas'ev and Stesmans, 2000), and MgO's barriers on GaN are 2.3 eV for holes and 0.1 for electrons, against a measured 1.2 and 2.8 (Supardan and colleagues, 2019)."], "quench_ps": 13.8, "partly_crystallised": false, "density_g_cm3": 3.247, "optical_permittivity_zz": 3.263, "gap_ev": {"r2scan": 3.509, "hse06": 4.567, "dielectric_dependent_pbe0": 5.859, "dielectric_dependent_pbe0_with_vibrations": 5.772}, "cations": {"Nb": {"anions_around": 5.278, "median_bond_angstrom": 1.938}, "Si": {"anions_around": 4.0, "median_bond_angstrom": 1.619}}, "largest_force_left_ev_angstrom": 0.07, "structure_from_learned_potential": {"lattice_angstrom": [[11.876, 0.0, 0.0], [0.0, 11.876, 0.0], [0.0, 0.0, 11.876]], "sites_fractional": [["O", 0.0962, 0.769, 0.9788], ["Si", 0.1169, 0.7504, 0.1143], ["O", 0.8412, 0.6555, 0.3272], ["O", 0.7665, 0.5015, 0.1802], ["Si", 0.6155, 0.223, 0.0311], ["O", 0.9511, 0.1072, 0.6861], ["O", 0.8841, 0.3623, 0.3441], ["Si", 0.9731, 0.4205, 0.6648], ["O", 0.5629, 0.9235, 0.5455], ["O", 0.635, 0.5489, 0.6875], ["Nb", 0.485, 0.9218, 0.2557], ["O", 0.3707, 0.4598, 0.093], ["O", 0.2606, 0.4914, 0.7098], ["O", 0.5157, 0.0917, 0.6753], ["O", 0.3615, 0.113, 0.8742], ["Nb", 0.8687, 0.7796, 0.4349], ["Nb", 0.5926, 0.7877, 0.0004], ["Nb", 0.3356, 0.5497, 0.5724], ["O", 0.6914, 0.3315, 0.0575], ["Nb", 0.2055, 0.1362, 0.9268], ["O", 0.3087, 0.3598, 0.2955], ["O", 0.1064, 0.3495, 0.3827], ["O", 0.2347, 0.2862, 0.8508], ["Nb", 0.8032, 0.4302, 0.9971], ["O", 0.2388, 0.6873, 0.1263], ["O", 0.6412, 0.3483, 0.3156], ["O", 0.8982, 0.5524, 0.0293], ["O", 0.3959, 0.6669, 0.6786], ["O", 0.1332, 0.0657, 0.2553], ["O", 0.5847, 0.2188, 0.8947], ["O", 0.4867, 0.523, 0.5189], ["O", 0.8158, 0.1224, 0.8711], ["Nb", 0.3656, 0.6105, 0.0601], ["O", 0.7586, 0.7384, 0.0986], ["O", 0.6095, 0.7068, 0.5436], ["O", 0.467, 0.8293, 0.9217], ["O", 0.7254, 0.8422, 0.4201], ["O", 0.6275, 0.68, 0.8806], ["O", 0.5139, 0.8048, 0.3641], ["O", 0.5065, 0.6725, 0.091], ["Si", 0.9819, 0.3384, 0.4359], ["Nb", 0.4693, 0.1883, 0.7913], ["Nb", 0.3686, 0.7661, 0.7937], ["O", 0.9795, 0.5461, 0.7175], ["O", 0.8059, 0.6725, 0.758], ["O", 0.3262, 0.9361, 0.2247], ["Si", 0.2523, 0.0459, 0.1912], ["O", 0.0809, 0.3411, 0.6958], ["Nb", 0.0692, 0.8651, 0.8582], ["Si", 0.239, 0.3244, 0.4071], ["O", 0.4223, 0.3181, 0.729], ["O", 0.244, 0.2604, 0.0536], ["O", 0.1558, 0.0001, 0.8476], ["O", 0.8935, 0.0027, 0.1271], ["O", 0.0524, 0.1819, 0.8966], ["O", 0.8967, 0.3274, 0.9397], ["O", 0.1074, 0.8738, 0.1674], ["Si", 0.6079, 0.5709, 0.5554], ["Nb", 0.354, 0.2949, 0.1516], ["O", 0.3596, 0.0173, 0.5316], ["O", 0.9651, 0.2189, 0.4972], ["O", 0.9077, 0.6898, 0.5605], ["Nb", 0.8041, 0.0119, 0.9891], ["O", 0.5683, 0.8895, 0.124], ["O", 0.4174, 0.8964, 0.7109], ["O", 0.3528, 0.6341, 0.9102], ["O", 0.9634, 0.4362, 0.5308], ["Nb", 0.7458, 0.444, 0.3342], ["O", 0.7299, 0.4891, 0.8719], ["O", 0.5409, 0.0422, 0.31], ["O", 0.6895, 0.1095, 0.0547], ["O", 0.2555, 0.6289, 0.4829], ["O", 0.9436, 0.0537, 0.3665], ["O", 0.7075, 0.9014, 0.9458], ["Si", 0.6979, 0.5997, 0.7968], ["O", 0.001, 0.7739, 0.7448], ["Nb", 0.9277, 0.2122, 0.8056], ["O", 0.9405, 0.9367, 0.9145], ["Si", 0.5991, 0.8183, 0.4692], ["O", 0.2603, 0.178, 0.6504], ["O", 0.3344, 0.1503, 0.2185], ["O", 0.2558, 0.1904, 0.4308], ["O", 0.2218, 0.7959, 0.7957], ["O", 0.0147, 0.6777, 0.1655], ["Si", 0.2557, 0.1057, 0.536], ["Nb", 0.9997, 0.9762, 0.2435], ["Si", 0.4619, 0.9801, 0.6148], ["Nb", 0.9811, 0.0598, 0.5306], ["O", 0.2211, 0.0463, 0.0569], ["Nb", 0.8565, 0.643, 0.1609], ["O", 0.9652, 0.8411, 0.3281], ["O", 0.7029, 0.5188, 0.4722], ["O", 0.2783, 0.3878, 0.5239], ["O", 0.8748, 0.3391, 0.7176], ["O", 0.1365, 0.034, 0.5324], ["Nb", 0.2444, 0.336, 0.7075], ["O", 0.9148, 0.9175, 0.532], ["Si", 0.9265, 0.6706, 0.6955], ["O", 0.4966, 0.243, 0.0941]]}, "structure_after_r2scan": {"lattice_angstrom": [[11.423, 0.158, -0.313], [0.158, 11.777, -0.307], [-0.313, -0.307, 11.853]], "sites_fractional": [["O", 0.0997, 0.7744, 0.992], ["Si", 0.1352, 0.746, 0.1231], ["O", 0.8315, 0.6312, 0.3292], ["O", 0.8203, 0.4986, 0.1672], ["Si", 0.6163, 0.2414, 0.0329], ["O", 0.94, 0.0969, 0.669], ["O", 0.8679, 0.3359, 0.3331], ["Si", 0.96, 0.4124, 0.6515], ["O", 0.5822, 0.9137, 0.5835], ["O", 0.6266, 0.5419, 0.6829], ["Nb", 0.4839, 0.9352, 0.2747], ["O", 0.3739, 0.4555, 0.1017], ["O", 0.2456, 0.5074, 0.7075], ["O", 0.5155, 0.095, 0.706], ["O", 0.3607, 0.0967, 0.8801], ["Nb", 0.8696, 0.7726, 0.4315], ["Nb", 0.5964, 0.7944, 0.0203], ["Nb", 0.3297, 0.5545, 0.5704], ["O", 0.7012, 0.3471, 0.0507], ["Nb", 0.2138, 0.1334, 0.9304], ["O", 0.3202, 0.3612, 0.3093], ["O", 0.1056, 0.3315, 0.3635], ["O", 0.2772, 0.2887, 0.8454], ["Nb", 0.8102, 0.4501, 0.9933], ["O", 0.2692, 0.6963, 0.1302], ["O", 0.625, 0.4316, 0.2678], ["O", 0.9013, 0.5816, 0.0112], ["O", 0.4028, 0.6638, 0.6784], ["O", 0.1121, 0.0695, 0.2562], ["O", 0.5514, 0.2502, 0.906], ["O", 0.4779, 0.517, 0.5037], ["O", 0.8136, 0.1281, 0.8572], ["Nb", 0.3872, 0.6034, 0.0602], ["O", 0.7594, 0.7403, 0.0963], ["O", 0.6128, 0.6942, 0.5347], ["O", 0.4455, 0.8286, 0.964], ["O", 0.725, 0.8442, 0.4329], ["O", 0.5864, 0.7022, 0.8567], ["O", 0.5026, 0.82, 0.3825], ["O", 0.5383, 0.6576, 0.0915], ["Si", 0.9806, 0.3216, 0.4196], ["Nb", 0.4388, 0.2114, 0.7928], ["Nb", 0.3898, 0.7574, 0.8104], ["O", 0.9585, 0.538, 0.7114], ["O", 0.7899, 0.6814, 0.7639], ["O", 0.3213, 0.9463, 0.2327], ["Si", 0.2357, 0.0516, 0.1943], ["O", 0.0747, 0.3379, 0.6985], ["Nb", 0.0762, 0.8556, 0.8604], ["Si", 0.2428, 0.3152, 0.4069], ["O", 0.4245, 0.3382, 0.707], ["O", 0.2464, 0.26, 0.0475], ["O", 0.1497, 0.9902, 0.8431], ["O", 0.8867, 0.0034, 0.1164], ["O", 0.0635, 0.1908, 0.8713], ["O", 0.8999, 0.3446, 0.9152], ["O", 0.1122, 0.8633, 0.1945], ["Si", 0.6062, 0.5583, 0.5485], ["Nb", 0.3587, 0.299, 0.1602], ["O", 0.3743, 0.0055, 0.5461], ["O", 0.9832, 0.2044, 0.4841], ["O", 0.8816, 0.683, 0.5604], ["Nb", 0.801, 0.0136, 0.9711], ["O", 0.5771, 0.8943, 0.1484], ["O", 0.4293, 0.8914, 0.7361], ["O", 0.368, 0.6122, 0.9101], ["O", 0.9663, 0.4239, 0.517], ["Nb", 0.7595, 0.4657, 0.326], ["O", 0.7073, 0.5134, 0.8846], ["O", 0.5382, 0.0568, 0.3383], ["O", 0.6905, 0.1229, 0.039], ["O", 0.241, 0.6336, 0.4827], ["O", 0.918, 0.0306, 0.3663], ["O", 0.693, 0.9034, 0.9424], ["Si", 0.6756, 0.6121, 0.7953], ["O", 0.9999, 0.7627, 0.7427], ["Nb", 0.921, 0.2179, 0.7942], ["O", 0.9329, 0.9323, 0.9053], ["Si", 0.5997, 0.8165, 0.4861], ["O", 0.2764, 0.1787, 0.6584], ["O", 0.3214, 0.1573, 0.2191], ["O", 0.2725, 0.1836, 0.4369], ["O", 0.2342, 0.7822, 0.8125], ["O", 0.0466, 0.6558, 0.1676], ["Si", 0.2716, 0.1024, 0.5422], ["Nb", 0.9833, 0.9645, 0.2396], ["Si", 0.4735, 0.975, 0.6451], ["Nb", 0.988, 0.0505, 0.5258], ["O", 0.2031, 0.0436, 0.0581], ["Nb", 0.8778, 0.6546, 0.1633], ["O", 0.9169, 0.8133, 0.2803], ["O", 0.7116, 0.4992, 0.4788], ["O", 0.2643, 0.3879, 0.5278], ["O", 0.8585, 0.3294, 0.6896], ["O", 0.1491, 0.0322, 0.5306], ["Nb", 0.2444, 0.3529, 0.7045], ["O", 0.9602, 0.8858, 0.5109], ["Si", 0.9084, 0.6669, 0.6956], ["O", 0.5094, 0.2481, 0.1189]]}, "run_times": ["r²SCAN and HSE06 on the channel's crystal in our DFT code (8 atoms): 8 s on 16 vCPUs (Intel Xeon).", "melt and quench of the insulator on the channel with PET-MAD, 10 runs (279 atoms): 1,383 to 2,145 s each on 16 vCPUs (AMD EPYC).", "r²SCAN relaxation of the stack in our DFT code, 10 runs (375 atoms): 219 to 672 s each on 16 vCPUs (AMD EPYC, Intel Xeon).", "melt, quench and vibrations of the glass with PET-MAD, on its energy's gradient, 6 runs (99 atoms): 3,130 to 3,443 s each on 4 vCPUs (AMD EPYC).", "r²SCAN relaxation of the glass in our DFT code, 6 runs (99 atoms): 164 to 548 s each on 16 vCPUs (AMD EPYC, Intel Xeon).", "levels of the glass in our DFT code, once with HSE06 and twice with dielectric-dependent PBE0, 6 runs (99 atoms): 202 to 544 s each on 16 vCPUs (AMD EPYC, Intel Xeon)."]}